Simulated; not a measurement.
{"formula": "TlCo(SO4)2", "space_group": "C2/m", "property": "effective masses", "method": {"name": "r²SCAN+U without spin–orbit coupling or phonons, as the bare bands' conductivity masses, averaged over each edge's carriers at 300 K", "program": "The DFT code and BoltzTraP2 26.3.1"}, "notes": ["A carrier's mass is the harmonic mean over directions.", "The distance to the next band is the least at one k-point, among the states within 0.1 eV of the edge.", "The masses are averaged over magnetic domains.", "Spin–orbit coupling on its heavy atoms can change the masses markedly.", "The moments are held in their order, which a real crystal may have lost at 300 K. Another order, even of nearly the same energy, can halve or double a heavy mass.", "Values are capped at 50 mₑ. A heavier mass is only rough, and the interpolation's noise can make it far too light.", "These masses can depend strongly on the U, and with the same U two codes differed by a quarter in one of our tests. Real carriers in such a crystal may hop as small polarons, which are left out.", "The remaining notes are on the crystal's structure and ground state.", "In our tests on oxides, the gap in r²SCAN with a U missed measured ones by 0.5 eV on average, and was about as often too wide as too narrow.", "r²SCAN+U can choose the wrong magnetic order, or give one to a crystal that really has none."], "caution": "Some of these results are doubtful; see the notes after them.", "values": {"electron_mass_mₑ": 6.4, "electron_masses_by_direction_mₑ": {"along a": 3.2, "along b": 6.4, "normal to the ab plane": "over 50"}, "electron_density_of_states_mass_mₑ": 8.4, "effective_density_of_conduction_states_at_300_K_per_cm3": 6.1e+20, "distance_to_the_next_conduction_band_of_its_spin_eV": 0.14, "hole_mass_mₑ": 3.5, "hole_masses_by_direction_mₑ": {"at 16° from [10−1]": 1.9, "along b": 4.4, "at 16° from [101]": 9.4}, "hole_density_of_states_mass_mₑ": 4.7, "effective_density_of_valence_states_at_300_K_per_cm3": 2.5e+20, "distance_to_the_next_valence_band_of_its_spin_eV": 0.07}, "structure": {"cell": {"a": 8.111, "b": 5.189, "c": 8.137, "beta": 96.26}, "sites": [["Tl", "2a", 0, 0, 0], ["Co", "2c", 0, 0, 0.5], ["S", "4i", 0.3758, 0, 0.6886], ["O", "4i", 0.2436, 0, 0.549], ["O", "4i", 0.3174, 0, 0.8508], ["O", "8j", 0.0173, 0.2678, 0.3273]], "relaxed_in": "r²SCAN+U (U = 2.3 eV on Co)", "starting_structure": "a calculated one from the Alexandria database"}, "ground_state": {"method": "r²SCAN+U", "program": "dft", "energy_above_hull_meV_per_atom": 39, "magnetic_order": "antiferromagnetic", "kind_of_order_is_decided_in_this_method": false}, "notes_on_the_results": {"notes": ["Electrons: 3.18 mₑ along a, 6.44 along b and 4300 normal to the ab plane, with a harmonic mean of 6.39. Their density-of-states mass, with all bands and valleys, is 8.39 mₑ. At the edge's own wavevector, the next band of its spin lies 0.27 eV higher. Among the states within 0.1 eV of the edge, that vertical distance falls to about 0.14 eV.", "HSE06 puts a band edge in another valley, so the masses may differ from these.", "The gap of these bands, 1.21 eV, is well under HSE06's, 2.31, but HSE06 can overstate the gaps of such compounds, so either may be the nearer.", "The magnetic cell is twice as large as the crystal's primitive cell. That folds the bands, so the next band can be the same one, brought from another wavevector.", "The remaining notes are on the crystal's structure and ground state.", "In its magnetic order, a distortion shifts atoms by up to 0.01 Å, which is averaged out in the structure that is given."], "on_the_method": {"known_error": "We have no test on magnets or on bands as narrow as its electrons' and holes', whose masses depend strongly on the functional and the U, and whose real carriers often hop as small polarons."}}, "run_times": {"this_property": ["r²SCAN+U single point with band energies, 5 runs (24 atoms, 128 k-points, spin-polarised): from 46 s (bands at 261 k-points) to 2.5 min (bands at 291 k-points) on 16 vCPUs, summing to 6.9 min.", "BoltzTraP2, band interpolation and Boltzmann transport (24 atoms, 18 bands, 597 irreducible k-points): 9 s on 4 vCPUs (Intel Xeon).", "Together these used 1.9 vCPU-hours."]}}